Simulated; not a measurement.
{"formula": "LaCoCuAl5", "space_group": "Imm2", "property": "plasma frequency and Fermi velocity", "method": {"name": "r²SCAN", "program": "The DFT code and BoltzTraP2 26.3.1", "known_error": "In our tests on 28 metals, its plasma frequencies missed the measured ones by 13% in the median and were mostly too high, most of all in the magnets Fe and FeSn, at 1.7 and 2.6 times the measured."}, "notes": ["BoltzTraP2 interpolated the bands from 244 irreducible k-points. The sums over the Fermi surface are at 300 K, without spin–orbit coupling. The plasma frequency is Drude's, unscreened. All electrons are taken to have one mean free path λ, which isn't calculated. Correlations that make electrons heavier are left out.", "The remaining notes are on the crystal's structure and ground state.", "r²SCAN puts the magnetic metals Cr, Fe and Co too low in energy beside many of their compounds, so one that has been made can seem unstable, most of all where that element is among its competing phases."], "structure": {"cell": {"a": 4.016, "b": 7.067, "c": 9.709}, "sites": [["La", "2a", 0, 0, 0], ["Co", "2b", 0, 0.5, 0.234], ["Cu", "2b", 0, 0.5, 0.7595], ["Al", "2b", 0, 0.5, 0.0017], ["Al", "4d", 0, 0.182, 0.6622], ["Al", "4d", 0, 0.1951, 0.3423]], "relaxed_in": "r²SCAN", "starting_structure": "a calculated one from the Open Quantum Materials Database"}, "values": {"plasma_frequency_eV": 4.35, "rms_fermi_velocity_1e5_m_per_s": 5.85, "resistivity_times_mean_free_path_1e-16_ohm_m2": 16.2, "lowest_plasma_frequency_eV": 3.92, "highest_plasma_frequency_eV": 4.68, "resistivity_times_mean_free_path_along_best_axis_1e-16_ohm_m2": 13.3, "resistivity_times_mean_free_path_along_worst_axis_1e-16_ohm_m2": 19.8}, "ground_state": {"method": "r²SCAN", "program": "dft", "energy_above_hull_meV_per_atom": 24, "magnetic_order": "none"}, "notes_on_the_results": {"notes": ["The plasma frequency is 4.68 eV along a, 4.41 along c and 3.92 along b, with a root mean square of 4.35. On their own k-mesh, these sums have 0.36 states per eV and atom at the Fermi level.", "The resistivity times λ is 13.3 × 10⁻¹⁶ Ω m² along a, 16.7 along c and 19.8 along b, with a harmonic mean of 16.2."]}, "run_times": {"this_property": ["r²SCAN single point with band energies (8 atoms, 320 k-points, bands at 98 k-points): 19 s on 4 vCPUs (AMD EPYC).", "r²SCAN single point with band energies, 2 runs (8 atoms, 320 k-points): 9 s (bands at 244 k-points) and 15 s (bands at 320 k-points) on 16 vCPUs (AMD EPYC).", "BoltzTraP2, band interpolation and Boltzmann transport, 2 runs (8 atoms, 5 bands): 5 s (98 irreducible k-points) and 6 s (244 irreducible k-points) on 4 vCPUs (Intel Xeon).", "Together these used 8.4 vCPU-minutes."]}}